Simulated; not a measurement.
{"material": "amorphous Si₆₆Al₁₇B₁₇ oxynitride with 54% N", "nominal_atomic_percent": {"Al": 6.96, "B": 6.96, "N": 31.88, "O": 27.15, "Si": 27.04}, "how_its_cells_were_made": "The learned potential PET-MAD-S 1.6 cooled 6 melts of about 100 atoms (starting temperature 3700 to 4300 K) at 100 to 120 K/ps, with its pressure corrected to DFT's, to 45% of their starting temperature, and then to 300 K in a few ps. VASP, in r²SCAN+rVV10 without spin, then relaxed each glass's atoms and volume at 0 K. Springs kept the hot anions from pairing. So fast a quench leaves more disorder than a real glass has, and the composition may really crystallise or unmix.", "caution": "Some of these results are doubtful; see the notes after them.", "cells": 6, "density": {"method": "The volume that VASP's r²SCAN+rVV10 gave after the learned potential's quench.", "known_error": "It was 4% from the measured density (root mean square) in 45 oxide glasses and dense films.", "g_per_cm3": 2.69}, "thermal_conductivity": {"method": "Calculated by the harmonic theory of Allen and Feldman, in r²SCAN+rVV10 without spin, by our plane-wave PAW DFT code. That relaxed each cell's atoms again at its volume, to 0.003 eV/Å, and found its force constants by perturbation theory, at 500 eV and Γ. They were interpolated to 4×4×4 wavevectors, with the long-ranged forces of the Born charges. A mode's diffusivity sums its couplings to the others by the heat flux, and we gave that sum's delta function a Gaussian's standard deviation of 1.7 to 1.8 meV, which is four spacings of the lower half of the modes. The modes have Bose–Einstein statistics, and the structure is frozen at every temperature. Anharmonicity, the long free paths of sound waves, any electrons' heat and a film's interfaces are left out.", "known_error": "It usually reads low, and it failed its check on films. For about 55 bulk oxide glasses at room temperature, it gave a median 0.8 of the measured value, and 0.65 to 1.1 for eight in ten. About a quarter of those were measured as diffusivities, which we multiplied by our own heat capacities. For 19 oxide and nitride films the median was 0.8 too, but that range was 0.5 to 1.6, and it predicted the changes between one laboratory's films no better than assuming none. In–Zn and In–Ga–Zn oxides read 0.45 to 0.75, and no oxide of Hf or Zr could be checked. Other temperatures are nearly unchecked, and the cold values can be much lower still, as Si₃N₄'s was at 100 K.", "numerical_tests": "In tests on three to fourteen oxide cells each, other k-points, a higher cutoff or HSE06 moved the value at 300 K by under 2%. Twice the atoms moved Al₂O₃'s by 2%, and SiO₂'s by −1 ± 8%. VASP's force constants, with our own sum, agreed within 3% in two cells.", "cautions": ["Some of these results are doubtful; see the notes after them."], "at_300_k_w_per_m_k": 1.15, "its_standard_error_over_the_cells": 0.02, "by_cell_at_300_k_w_per_m_k": {"1": 1.15, "2": 1.13, "3": 1.14, "4": 1.24, "5": 1.17, "6": 1.09}, "thermal_diffusivity_at_300_k_mm2_per_s": 0.581, "by_temperature_w_per_m_k": {"100 K": 0.463, "150 K": 0.714, "200 K": 0.904, "250 K": 1.05, "300 K": 1.15, "400 K": 1.3, "500 K": 1.39, "600 K": 1.44}, "notes_on_the_results": {"cautions": ["In cells 3 and 4, halving or doubling the Gaussian changes the value at 100 K by 10 to 11%."]}}, "minimum_thermal_conductivity": {"method": "Cahill and Pohl's formula, for comparison, with the speeds of sound from Voigt's averages of VASP's r²SCAN+rVV10 elastic constants. For those a learned potential proposed how the ions follow a strain.", "known_error": "For about 75 oxides and nitrides, the value at 300 K was a median 1.0 times the measured one, and 0.7 to 1.6 for eight in ten. Such cells' Young's moduli average about a fifth under the measured ones, so the speeds are probably a tenth low.", "longitudinal_and_transverse_speeds_km_per_s": [8.25, 4.74], "at_300_k_w_per_m_k": 1.4, "at_high_temperature_w_per_m_k": 1.9}, "thermodynamics": {"method": "Our harmonic sums over the same r²SCAN+rVV10 modes of our DFT code, at constant volume.", "known_error": "They weren't checked against measurements. They leave out anharmonicity, expansion, the glass transition and the configurational entropy.", "heat_capacity_j_per_g_k": {"100 K": 0.209, "150 K": 0.366, "200 K": 0.508, "250 K": 0.631, "300 K": 0.736, "400 K": 0.895, "500 K": 1.0, "600 K": 1.08}, "vibrational_entropy_at_300_k_j_per_k_and_mole_of_atoms": 11.4, "zero_point_energy_mev_per_atom": 111.0}, "vibrations": {"method": "Our sums over the same harmonic r²SCAN+rVV10 modes and Allen–Feldman diffusivities of our DFT code, with the cells pooled. A participation ratio is 1 where all atoms share a mode's energy equally.", "known_error": "They weren't checked against measurements. In four cells of various glasses, VASP's wavenumbers agreed within about 5 cm⁻¹ (root mean square). So small a cell describes the lowest band poorly, and overstates a localised mode's participation ratio.", "columns": ["per cent of the modes", "their mean diffusivity in mm²/s", "per cent of the conductivity at 300 K", "their mean participation ratio at Γ", "per cent of the infrared intensity at Γ, by the Born charges of every cell"], "by_wavenumber_per_cm": {"0 to 100": [2.1, 1.434, 9.2, 0.27, 0.1], "100 to 200": [9.4, 0.839, 23.1, 0.45, 0.6], "200 to 300": [12.0, 0.691, 22.6, 0.45, 1.5], "300 to 400": [12.5, 0.6, 18.4, 0.47, 3.5], "400 to 500": [11.0, 0.487, 11.3, 0.45, 6.1], "500 to 600": [7.6, 0.431, 5.8, 0.42, 5.2], "600 to 700": [8.6, 0.33, 4.1, 0.33, 6.3], "700 to 800": [7.8, 0.244, 2.2, 0.3, 9.9], "800 to 900": [7.3, 0.194, 1.3, 0.21, 16.7], "900 to 1000": [6.2, 0.19, 0.8, 0.17, 15.2], "1000 to 1100": [6.8, 0.218, 0.8, 0.17, 14.4], "1100 to 1200": [4.2, 0.204, 0.3, 0.12, 7.6], "1200 to 1300": [2.1, 0.15, 0.1, 0.08, 4.6], "1300 to 1400": [1.2, 0.089, 0.0, 0.04, 3.8], "1400 to 1500": [0.9, 0.085, 0.0, 0.03, 3.3], "1500 to 1600": [0.1, 0.044, 0.0, 0.02, 0.2], "1800 to 1900": [0.1, 0.028, 0.0, 0.02, 0.3], "1900 to 2000": [0.2, 0.022, 0.0, 0.02, 0.9]}}, "dielectric_response": {"method": "Perturbation theory in r²SCAN+rVV10 by our DFT code, on a shifted 2×2×2 mesh, with the ions' part from the harmonic modes at Γ. One soft mode can dominate that part in a cell, so these are medians over every cell.", "known_error": "These weren't themselves checked against measurements. In 356 oxide cells both constants were a median 2% above those of a method in VASP, whose static constant erred by about 25% against measured oxides. That one was 1.6 to 1.8 times too high for five of nine films with much La or Zr, and only 0.4 to 0.6 of the four highest measured constants, those of Nb₂O₅, SrTa₂O₆, LaLuO₃ and a bismuth borate.", "electronic_dielectric_constant": 3.23, "static_dielectric_constant": 6.8, "mean_born_charges_e": {"Al": 2.74, "B": 2.03, "N": -2.2, "O": -1.89, "Si": 3.24}}, "notes_on_the_results": {"caution": ["In these cells, as last relaxed in r²SCAN+rVV10 by our DFT code, boron has only two neighbours within 2 Å at 4 of 42 sites. The learned potential's fast quench often leaves such atoms, which a real glass needn't have. In r²SCAN+rVV10, cells with them typically have a harmonic mode at 1,800 to 2,100 cm⁻¹, which cells without them lack."]}, "run_times": ["r²SCAN+rVV10 relaxation, perturbation theory with a field and Allen–Feldman sums in our DFT code, 6 runs (100 to 103 atoms): 326 to 405 s each on 16 vCPUs (AMD EPYC)."]}